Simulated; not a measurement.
{"formula": "Na2Mn2OSe2", "space_group": "I4/mmm", "property": "altermagnetism and spin splitting", "method": {"name": "r²SCAN", "program": "dft", "known_error": "Its classing of a given order agreed with a second analysis for all 137 antiferromagnets in our tests, and r²SCAN overstated the largest splitting by 40% in the one metal that we set against photoemission (Yang et al., arXiv:2405.12575)."}, "notes": ["In the calculated order, spins are opposed in all of the Mn–Mn pairs at 2.95 Å and in none at 4.17 Å. The real crystal's pattern can be another.", "The remaining notes are on the crystal's structure and ground state.", "r²SCAN can choose the wrong magnetic order, or give one to a crystal that really has none."], "caution": "The crystal's structure or ground state is in some doubt; see the notes after the results.", "values": {"is_altermagnet": true, "largest_spin_moment_within_a_sphere_μB": 3.97, "wave_type": "d", "mean_splitting_in_the_top_1_eV_of_filled_states_eV": 0.588, "mean_splitting_in_the_bottom_1_eV_of_empty_states_eV": 0.2, "largest_splitting_in_those_filled_states_eV": 1.336, "is_clearly_below_other_sorts_of_order": true, "best_other_order_less_best_altermagnet_meV_per_magnetic_atom": 0.7}, "structure": {"cell": {"a": 4.169, "c": 14.813}, "sites": [["Na", "4e", 0, 0, 0.1718], ["Mn", "4c", 0, 0.5, 0], ["O", "2a", 0, 0, 0], ["Se", "4e", 0, 0, 0.3723]], "relaxed_in": "r²SCAN", "starting_structure": "a calculated one from the Alexandria database"}, "ground_state": {"method": "r²SCAN", "program": "dft", "energy_above_hull_meV_per_atom": 9, "magnetic_order": "antiferromagnetic"}, "notes_on_the_results": {"notes": ["It is an altermagnet, of d-wave type. No translation or inversion takes one spin's atoms to the other's, but a fourfold rotation does. So the two spins' bands are split, with a sign that changes across two surfaces through Γ. Of the orders that were searched, the best that isn't an altermagnet lies 0.7 meV per Mn higher. That compares the best order of each sort on the structure and k-points of the search's rougher runs, and so leaves out what each gains by relaxing. The two oppose about the same shares of the near pairs of spins, so a list of orders by those shares may show them as one. An order that alternates from cell to cell is no altermagnet. For each of the 3 distinct ways to double the cell, the one that is most like this order was also run, with no atom moved from this order's own relaxed structure. The lowest of those, which alternates across the (001) planes, lies 0.8 meV per Mn higher. The energy that is given for the best other order counts the lowest of the doubled cells too.", "The splittings leave out spin–orbit coupling, and are between each band and the same band of the other spin at its k-point. A mean splitting is over a mesh of 1,009 k-points that is skewed to keep off the planes where symmetry allows no splitting. The largest splitting found in the top 1 eV of the filled states is 1.34 eV, between −1.62 and −0.29 eV from the valence top, at a point near k = (0.36, 0.07, 0.89). Bands are paired in order of energy, which understates a splitting where they cross. Here k is in the reciprocal axes of the conventional cell.", "The remaining notes are on the crystal's structure and ground state.", "Without a U, the gap in r²SCAN of a compound with moments on an open d shell can be several times too narrow."]}, "run_times": {"this_property": ["r²SCAN single point with band energies (7 atoms, 400 k-points, bands at 504 k-points, spin-polarised): 21 s on 16 vCPUs (Intel Xeon).", "r²SCAN single point, 3 runs (spin-polarised): from 16 s (14 atoms, 100 k-points) to 31 s (7 atoms, 200 k-points) on 4 vCPUs (Intel Xeon), summing to 66 s.", "r²SCAN single point (14 atoms, 100 k-points, spin-polarised): 14 s on 16 vCPUs (Intel Xeon).", "Together these used 14 vCPU-minutes."]}}